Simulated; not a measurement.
{"material": "amorphous Hf₀.₉Ga₀.₁O₁.₄₂N₀.₃₅ on GaP", "family": "amorphous insulators on silicon, germanium and other cubic channels", "design": {"channel": "GaP", "host": "Hf", "guest": "Ga", "share": 0.1, "nitrogen": 0.2}, "what": "one cell of amorphous Hf₀.₉Ga₀.₁O₁.₄₂N₀.₃₅", "formula": "Ga4Hf35N14O55", "method": "Quenched from the melt with the learned potential PET-MAD, which also gave the vibrations, and relaxed with its cell in r²SCAN (our DFT code). The gap with vibrations is from one snapshot, so its difference from the gap at rest is noisy. A gap is at Γ. It passes over one filled level for every 20 anions, and up to as many empty ones that are spread over fewer than ten atoms. The optical permittivity is from r²SCAN in VASP.", "check_against_measurements": {"summary": "This method failed its check, against internal photoemission from one group on 12 channels and photoemission from seven groups on silicon. Between channels, a change in the insulator's conduction edge over the channel's valence edge was 0.68 eV off (root mean square), where 0.5 was allowed and predicting no change gives 0.70. A change of insulator was 0.69 eV off for electrons, against 0.64, and 0.87 for holes, against 0.92. Without silica, both were about twice as far off as predicting no change. Against internal photoemission, the conduction edges of insulators other than silica lay 0.5 eV too low on silicon, on average, and 0.5 eV too high on germanium. Barriers for holes were 0.7 eV too high on average, and Al₂O₃'s and HfO₂'s on silicon 0.9 to 2.3 eV too high. Nine of the alloy channels weren't compared, SiGe among them. The channel's gap, which the barrier for electrons subtracts, is unchecked, as are the density, the permittivity and the bonds.", "properties": {}}, "caveats": ["By our own rule, a cell is partly crystallised if its cations' strongest Bragg peak is over half a perfect crystal's. Glassy ones have 0.15 to 0.4 of it, and some lie between.", "The hybrid's gaps of these glasses can miss those of real films by about 2 eV either way. Silica's is 9.9 eV against a measured 8.9 (Afanas'ev and Stesmans, 2000)."], "quench_ps": 13.8, "partly_crystallised": false, "density_g_cm3": 8.873, "optical_permittivity_zz": 4.532, "gap_ev": {"r2scan": 3.323, "hse06": 4.164, "dielectric_dependent_pbe0": 4.672, "dielectric_dependent_pbe0_with_vibrations": 4.773}, "cations": {"Ga": {"anions_around": 4.0, "median_bond_angstrom": 1.857}, "Hf": {"anions_around": 6.314, "median_bond_angstrom": 2.119}}, "largest_force_left_ev_angstrom": 0.046, "structure_from_learned_potential": {"lattice_angstrom": [[11.237, 0.0, 0.0], [0.0, 11.237, 0.0], [0.0, 0.0, 11.237]], "sites_fractional": [["O", 0.9465, 0.7821, 0.0043], ["O", 0.6606, 0.615, 0.6661], ["O", 0.9462, 0.1883, 0.0989], ["O", 0.3333, 0.9001, 0.6642], ["N", 0.4512, 0.9275, 0.4063], ["O", 0.9956, 0.5466, 0.3607], ["Hf", 0.1496, 0.1477, 0.2801], ["Hf", 0.0447, 0.4878, 0.9594], ["Hf", 0.2756, 0.5975, 0.4734], ["O", 0.9035, 0.4468, 0.062], ["Hf", 0.8744, 0.3236, 0.1964], ["O", 0.3101, 0.2495, 0.3395], ["N", 0.1652, 0.7091, 0.2926], ["Hf", 0.6447, 0.6949, 0.8459], ["Hf", 0.7907, 0.0106, 0.7931], ["O", 0.4074, 0.6259, 0.6065], ["Hf", 0.264, 0.291, 0.5171], ["O", 0.2733, 0.8834, 0.8815], ["N", 0.5358, 0.7953, 0.9401], ["O", 0.6358, 0.7935, 0.454], ["Hf", 0.7149, 0.2319, 0.4218], ["Hf", 0.5389, 0.4887, 0.6073], ["Hf", 0.624, 0.9407, 0.3366], ["O", 0.5057, 0.5299, 0.208], ["N", 0.1066, 0.2011, 0.4624], ["N", 0.9481, 0.8194, 0.2373], ["Hf", 0.043, 0.5591, 0.6755], ["O", 0.087, 0.6217, 0.0766], ["O", 0.7057, 0.3787, 0.1455], ["N", 0.8337, 0.3785, 0.3669], ["Ga", 0.9282, 0.7468, 0.848], ["O", 0.2015, 0.256, 0.6858], ["O", 0.1772, 0.0998, 0.8721], ["O", 0.6095, 0.5364, 0.4391], ["Hf", 0.5935, 0.2314, 0.1448], ["O", 0.7467, 0.6369, 0.9891], ["Hf", 0.2477, 0.0013, 0.0152], ["N", 0.0702, 0.985, 0.0798], ["O", 0.9238, 0.1529, 0.7696], ["Ga", 0.2907, 0.3065, 0.0625], ["N", 0.6296, 0.0772, 0.4435], ["O", 0.2717, 0.4932, 0.3194], ["O", 0.1159, 0.6636, 0.5458], ["Hf", 0.8129, 0.748, 0.1289], ["Hf", 0.2677, 0.0869, 0.6992], ["Hf", 0.8303, 0.2953, 0.6915], ["Ga", 0.2059, 0.3405, 0.8206], ["O", 0.8717, 0.0223, 0.9501], ["O", 0.3986, 0.426, 0.4937], ["O", 0.7031, 0.1616, 0.7118], ["Hf", 0.7481, 0.7984, 0.6038], ["N", 0.3405, 0.3206, 0.9075], ["Hf", 0.0045, 0.73, 0.3861], ["Hf", 0.1247, 0.5249, 0.229], ["O", 0.5145, 0.8121, 0.2124], ["O", 0.8356, 0.9572, 0.6057], ["O", 0.9466, 0.5799, 0.8364], ["O", 0.0614, 0.3144, 0.9059], ["O", 0.5651, 0.8351, 0.6893], ["O", 0.1566, 0.4975, 0.7966], ["O", 0.7978, 0.378, 0.8396], ["O", 0.5145, 0.3555, 0.7285], ["Hf", 0.4308, 0.4048, 0.3044], ["Hf", 0.9047, 0.0123, 0.1579], ["O", 0.4236, 0.0828, 0.7843], ["O", 0.7605, 0.179, 0.2412], ["O", 0.4289, 0.0116, 0.0004], ["O", 0.4172, 0.6847, 0.3835], ["O", 0.1825, 0.4284, 0.0835], ["Hf", 0.0042, 0.3566, 0.4503], ["O", 0.225, 0.1676, 0.1127], ["Hf", 0.7236, 0.4486, 0.9803], ["Hf", 0.9871, 0.0573, 0.5088], ["O", 0.2695, 0.8544, 0.1291], ["O", 0.5553, 0.2775, 0.3392], ["Hf", 0.5637, 0.1844, 0.816], ["O", 0.6322, 0.022, 0.8817], ["O", 0.1567, 0.448, 0.5343], ["O", 0.0524, 0.7516, 0.7371], ["O", 0.2733, 0.7922, 0.4868], ["Hf", 0.1547, 0.8381, 0.6188], ["O", 0.6936, 0.3675, 0.5648], ["N", 0.5967, 0.2836, 0.9647], ["Hf", 0.5778, 0.6545, 0.2993], ["N", 0.7361, 0.911, 0.1522], ["Hf", 0.0129, 0.1382, 0.9334], ["O", 0.8744, 0.2028, 0.5227], ["O", 0.9822, 0.0641, 0.3202], ["O", 0.111, 0.012, 0.6411], ["O", 0.5435, 0.0626, 0.204], ["O", 0.4313, 0.3118, 0.1498], ["Hf", 0.0918, 0.7984, 0.1251], ["Hf", 0.5645, 0.9183, 0.0694], ["Hf", 0.3218, 0.8364, 0.3011], ["Hf", 0.7897, 0.5135, 0.4771], ["O", 0.8595, 0.6864, 0.5152], ["Ga", 0.4794, 0.3993, 0.8914], ["N", 0.3652, 0.1458, 0.5548], ["O", 0.7518, 0.6478, 0.2624], ["O", 0.5753, 0.5283, 0.896], ["O", 0.2587, 0.0143, 0.3192], ["O", 0.038, 0.8792, 0.4825], ["Hf", 0.4352, 0.1088, 0.3981], ["Hf", 0.4527, 0.8067, 0.5448], ["O", 0.0543, 0.3404, 0.2673], ["Hf", 0.44, 0.9063, 0.8308], ["N", 0.7857, 0.8106, 0.7899], ["N", 0.9203, 0.4418, 0.6022]]}, "structure_after_r2scan": {"lattice_angstrom": [[11.382, -0.161, -0.073], [-0.161, 11.207, 0.309], [-0.073, 0.309, 11.165]], "sites_fractional": [["O", 0.9439, 0.783, 0.008], ["O", 0.6564, 0.6239, 0.6723], ["O", 0.9439, 0.181, 0.0999], ["O", 0.3413, 0.8814, 0.6697], ["N", 0.4531, 0.9252, 0.4061], ["O", 0.9832, 0.5496, 0.3586], ["Hf", 0.1517, 0.147, 0.285], ["Hf", 0.0438, 0.4894, 0.9591], ["Hf", 0.2781, 0.5925, 0.4678], ["O", 0.901, 0.4383, 0.0521], ["Hf", 0.871, 0.313, 0.1934], ["O", 0.3102, 0.2504, 0.3395], ["N", 0.169, 0.7046, 0.2988], ["Hf", 0.6344, 0.6989, 0.8522], ["Hf", 0.791, 0.0072, 0.7932], ["O", 0.4116, 0.6181, 0.6075], ["Hf", 0.2655, 0.2862, 0.5159], ["O", 0.2689, 0.9315, 0.8609], ["N", 0.5264, 0.7945, 0.9448], ["O", 0.6427, 0.797, 0.4563], ["Hf", 0.7126, 0.2314, 0.4282], ["Hf", 0.5457, 0.4924, 0.6059], ["Hf", 0.6221, 0.9525, 0.3401], ["O", 0.5212, 0.5395, 0.2118], ["N", 0.1076, 0.194, 0.4632], ["N", 0.9542, 0.8163, 0.2374], ["Hf", 0.0103, 0.5741, 0.676], ["O", 0.0799, 0.6209, 0.082], ["O", 0.7078, 0.3756, 0.1392], ["N", 0.8337, 0.3725, 0.3585], ["Ga", 0.9237, 0.7504, 0.8522], ["O", 0.2084, 0.2595, 0.6871], ["O", 0.177, 0.1257, 0.8812], ["O", 0.6163, 0.5418, 0.4428], ["Hf", 0.5869, 0.2361, 0.1487], ["O", 0.7404, 0.6356, 0.9982], ["Hf", 0.2522, 0.0164, 0.0193], ["N", 0.0713, 0.9848, 0.0719], ["O", 0.9274, 0.1482, 0.7674], ["Ga", 0.2875, 0.3205, 0.0628], ["N", 0.6181, 0.0781, 0.4537], ["O", 0.285, 0.5034, 0.2994], ["O", 0.1236, 0.6549, 0.556], ["Hf", 0.8153, 0.7373, 0.1359], ["Hf", 0.2601, 0.0836, 0.7208], ["Hf", 0.8351, 0.2927, 0.6864], ["Ga", 0.1938, 0.3481, 0.8152], ["O", 0.8659, 0.0198, 0.9539], ["O", 0.4011, 0.426, 0.4912], ["O", 0.7075, 0.1546, 0.7051], ["Hf", 0.7527, 0.7894, 0.6065], ["N", 0.3261, 0.3535, 0.9068], ["Hf", 0.0152, 0.7272, 0.3899], ["Hf", 0.1246, 0.5201, 0.234], ["O", 0.5088, 0.8186, 0.2135], ["O", 0.8413, 0.9523, 0.6027], ["O", 0.9281, 0.5828, 0.8415], ["O", 0.0536, 0.3182, 0.9061], ["O", 0.5652, 0.8359, 0.6971], ["O", 0.1322, 0.5023, 0.7852], ["O", 0.7875, 0.3652, 0.8317], ["O", 0.5189, 0.3511, 0.7261], ["Hf", 0.4348, 0.4105, 0.3021], ["Hf", 0.9091, 0.9997, 0.1578], ["O", 0.4325, 0.0947, 0.777], ["O", 0.7533, 0.174, 0.2489], ["O", 0.4309, 0.0105, 0.0002], ["O", 0.4221, 0.6832, 0.3841], ["O", 0.1744, 0.4317, 0.0858], ["Hf", 0.0035, 0.3476, 0.4491], ["O", 0.2277, 0.1735, 0.1155], ["Hf", 0.7257, 0.4457, 0.971], ["Hf", 0.9894, 0.0491, 0.5119], ["O", 0.2674, 0.8578, 0.1248], ["O", 0.5548, 0.2792, 0.3386], ["Hf", 0.5758, 0.1872, 0.8118], ["O", 0.6319, 0.0173, 0.8833], ["O", 0.1611, 0.4399, 0.4883], ["O", 0.0472, 0.759, 0.7405], ["O", 0.2791, 0.7873, 0.4865], ["Hf", 0.1633, 0.8326, 0.6204], ["O", 0.6995, 0.3657, 0.5595], ["N", 0.5898, 0.2816, 0.9647], ["Hf", 0.5808, 0.6663, 0.3033], ["N", 0.7382, 0.896, 0.1576], ["Hf", 0.0099, 0.1389, 0.9368], ["O", 0.8776, 0.197, 0.5205], ["O", 0.9846, 0.0586, 0.3195], ["O", 0.1167, 0.0042, 0.6454], ["O", 0.5488, 0.0614, 0.1972], ["O", 0.4304, 0.3243, 0.1468], ["Hf", 0.093, 0.7982, 0.1241], ["Hf", 0.5696, 0.9203, 0.0658], ["Hf", 0.3271, 0.8371, 0.2998], ["Hf", 0.7985, 0.5152, 0.4491], ["O", 0.8728, 0.679, 0.5376], ["Ga", 0.4771, 0.3939, 0.8868], ["N", 0.3507, 0.1317, 0.5575], ["O", 0.7602, 0.64, 0.2849], ["O", 0.5766, 0.5247, 0.8908], ["O", 0.2588, 0.0114, 0.3169], ["O", 0.0474, 0.876, 0.4835], ["Hf", 0.4289, 0.1067, 0.4079], ["Hf", 0.454, 0.8015, 0.5521], ["O", 0.0489, 0.3394, 0.266], ["Hf", 0.4466, 0.9151, 0.8267], ["N", 0.7818, 0.812, 0.7947], ["N", 0.926, 0.4359, 0.5938]]}, "run_times": ["r²SCAN and HSE06 on the channel's crystal in our DFT code (8 atoms): 15 s on 16 vCPUs (AMD EPYC).", "melt, quench and vibrations of the glass with PET-MAD, 6 runs (108 atoms): 1,229 to 2,431 s each on 4 vCPUs (AMD EPYC, Intel Xeon).", "r²SCAN relaxation of the glass in our DFT code, 6 runs (108 atoms): 190 to 1,023 s each on 16 vCPUs (AMD EPYC, Intel Xeon).", "levels of the glass in our DFT code, once with HSE06 and twice with dielectric-dependent PBE0, 6 runs (108 atoms): 527 to 1,532 s each on 16 vCPUs (AMD EPYC, Intel Xeon).", "melt and quench of the insulator on the channel with PET-MAD, 10 runs (218 atoms): 523 to 1,389 s each on 16 vCPUs (AMD EPYC, Intel Xeon).", "r²SCAN relaxation of the stack in our DFT code, 10 runs (218 atoms): 159 to 808 s each on 16 vCPUs (Intel Xeon)."]}